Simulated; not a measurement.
{"formula": "Ag2In2SnS6", "space_group": "C2/m", "property": "band gap", "method": {"name": "HSE06, without phonons or spin–orbit coupling, but for the values that name the coupling", "program": "dft", "known_error": "In our tests on 80 compounds of Cu or Ag, HSE06 missed the measured gap by 0.35 eV on average, and was usually too narrow."}, "notes": ["HSE06's band edges were sought on its k-mesh, at points where the ground state's bands lie at or near their edges, and where its own levels pointed to a narrower gap. So a place that symmetry doesn't fix is usually taken from those bands, and is only rough.", "The change that spin–orbit coupling makes to the gap is from HSE06 made self-consistent with it.", "Coordinates of k are in the reciprocal axes of the conventional cell."], "structure": {"cell": {"a": 6.552, "b": 11.234, "c": 6.739, "beta": 103.41}, "sites": [["Ag", "4g", 0, 0.1507, 0], ["In", "4h", 0, 0.3324, 0.5], ["Sn", "2c", 0, 0, 0.5], ["S", "4i", 0.2732, 0, 0.2817], ["S", "8j", 0.2089, 0.1655, 0.7274]], "relaxed_in": "r²SCAN", "starting_structure": "a calculated one from the Alexandria database"}, "values": {"band_gap_eV": 1.58, "gap_type": "indirect", "valence_top_at": "near k = (0.28, 0.54, 0.18)", "conduction_bottom_at": "zone-boundary point k = (0.5, 0.5, −0.5)", "least_direct_gap_eV": 1.86, "least_direct_gap_at": "near k = (0.07, 1, 0.03)", "band_gap_with_spin_orbit_eV": 1.57, "least_direct_gap_with_spin_orbit_eV": 1.85}, "ground_state": {"method": "r²SCAN", "program": "dft", "energy_above_hull_meV_per_atom": 36, "band_gap_eV": 1.03, "band_gap_with_spin_orbit_eV": 1.02, "magnetic_order": "none"}, "run_times": {"this_property": ["HSE06 single point with band energies, 2 runs (11 atoms): 13 s (18 k-points, bands at 4 k-points) and 41 s (4×4×4 k-mesh, bands at 5 k-points) on 16 vCPUs (AMD EPYC).", "HSE06+SOC single point with band energies (11 atoms, 18 k-points, bands at 4 k-points): 2.1 min on 16 vCPUs (AMD EPYC).", "Together these used 48 vCPU-minutes."]}}